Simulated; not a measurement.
{"title": "Selective deposition: binding and first reactions of HfCp(NMe₂)₃ [(cyclopentadienyl)tris(dimethylamido)hafnium] on Mo(110), with half a layer of O in threefold hollows (2×1)", "notation": "A star marks what is bound to the surface. Cp is cyclopentadienyl and NMe₂ is dimethylamido.", "series": [{"series": "Selective deposition: HfCp(NMe₂)₃ [(cyclopentadienyl)tris(dimethylamido)hafnium] on each surface", "what_changes": "the surface"}, {"series": "Selective deposition: each precursor on Mo(110), with half a layer of O in threefold hollows (2×1)", "what_changes": "the precursor"}], "method": {"slab": "The slab was cut from the bulk crystal, with 4 atomic layers. The lowest 2 are held at the bulk's places. For this record DFT relaxed all but the 32 held atoms of the slab's 72 (Mo₆₄O₈), in a periodic cell of 10.89 by 10.89 Å at 109° (1.12 nm²) that is 30 Å high.", "dft": "Plane-wave PAW DFT, with a cutoff of 540 eV (around which the plane waves fade out), a 3×3 mesh of k-points centred on Γ, Gaussian smearing of 0.2 eV and a dipole correction. Each gas is one molecule in a box, at the same cutoff. Structures were converged on r²SCAN+rVV10's own forces, to 0.03 eV/Å unless a doubt says otherwise, by our optimiser, in which a learned potential only chooses the next point. Each energy is then a single point with a search for lower electronic states, magnetic ones included. The values in optB88-vdW, rev-vdW-DF2 and RPBE are such single points on r²SCAN+rVV10's structures, and not those methods' own minima or saddles. RPBE has no dispersion term, so can put a state that dispersion binds, as it does a large adsorbed molecule, far too high.", "search_for_poses": "Poses of the whole molecule were proposed by the learned potential PET-MAD-S 1.6.0 and another learned potential, from 240 starts and by brief heating. DFT relaxed 7 of the lowest. The bound state is the lowest that stayed whole, of those and of the reactions' own starts, and a lower one may exist.", "search_for_reactions": "The sorts of reaction were chosen by rule, from the molecule's groups and the face's sites. Each was searched with the potential PET-MAD (PET-MAD-S 1.6, learned from r²SCAN without spin), with D3(BJ) added, from many docked starts at a few sites of each kind and from the lowest poses, by climbing from half-made bonds and by driving them. DFT followed the likeliest paths of the likeliest sorts, going by their tops and by how firmly their products are held. A product is its own path's, and a lower one may lie at another site. A saddle has a negative curvature in DFT, and was followed down on both sides. No barrier was searched for between the gas, the bound state and a path's own start. A lower path, or another reaction altogether, may exist.", "warnings": "The optimiser's points go through the program's interface for dynamics, which can warn of a trajectory's energy whenever the search jumps to an unrelated structure. A real change of electronic state at a given structure shows against its single point, and is then listed as a doubt.", "states": "All of these are r²SCAN+rVV10's, unless a key names another method. An atom's number is its place in the cell, and a bonded neighbour is any atom within about 1.3 times the sum of the covalent radii, which at a saddle can be a mere contact. Energies count from the surface before the step, with any arriving gas far away. An imaginary wavenumber is from DFT's curvature along a direction that the optimiser's model gave, so its size is a lower limit. Where a molecule has no bound empty level, its LUMO is a state of its box. A d band's centre is taken from 10 eV below the Fermi level to 5 eV above. The dipole is the whole cell's, and is positive where its positive end is on top. Lists of vibrations hold the other atoms still, and so can give a smaller imaginary one. Positions are those of the molecule and the atoms that hold it, with the vacuum along +z."}, "known_errors": ["This method's transition states missed our check against measurements: r²SCAN+rVV10 put 18 of 19, mostly of small molecules on silicon and metals, lower against the gas than experiments do, and was off by 0.38 eV on average (76% of their mean size, or 3.7 decades in a rate at 250 °C), and rev-vdW-DF2 by 0.30 eV (59%). A second check judged r²SCAN+rVV10's mean errors by pass marks that we fixed beforehand. Its measurements are mostly of small molecules, and its desorptions mostly of weakly bound ones, near 200 K. The 55 free-energy barriers to desorption from metals were 22% off, mostly too high, which passes, but is no better than guessing one value for all (rev-vdW-DF2 was 30% off, mostly too low, and misses). Without Au and Ag r²SCAN+rVV10's error is 32%, which would miss. The 31 on bare oxides and graphite were 18% off, which passes (rev-vdW-DF2 was 29% off, and misses). The 20 prefactors of desorption were 1.5 decades off, mostly too high, which only just passes, but is no better than guessing one value for all. The 16 free-energy barriers to a first reaction on metals were 26% off, mostly too low, which misses (rev-vdW-DF2 was 26% off, mostly too low, and misses). The 14 free-energy barriers to a layer's decomposition on metals were 51% off, mostly too high, which misses, and is no better than guessing one value for all (rev-vdW-DF2 was 50% off, and misses). The worst was four times too high, in a perfect layer that left its fragments no free site, and 3 more layers gave no value. The 10 chances that a precursor reacts at a collision were 4.2 decades off, too high in 8, which misses, and is no better than guessing one value for all (rev-vdW-DF2 was 4.0 decades off, too high in 8, and misses). About half of those references are our estimates from the dose that saturates a face, whereas the calculation is for its best site. The 12 chances that H₂ or CH₄ reacts at a collision with a metal were 1.6 decades off, too high in 12, which passes (rev-vdW-DF2 was 1.0 decades off, too high in 10, and passes). The 43 full layers' densities were 27% off, which misses. On metals the outcome was right for 42 of 43 molecules that react on heating, and 18 of 27 that leave whole, which misses. Another 5 of its slowest cases hadn't ended. No rate was checked for a precursor of Mo, Ru or Hf, on a native oxide, or for any precursor on a layer.", "In r²SCAN+rVV10, 39 bound states moved by 0.02 eV on average (1% of the binding), and by 0.2 eV at most. The tops of 34 fastest reactions moved by 0.11 eV (11% of the barrier): four were lower by 0.1 to 0.5 eV, and three were higher, the worst by 0.8 and 1.2 eV. Once a slower reaction's top fell by 0.5 eV, which made it the fastest. Both searches share their potentials and their rules for sites, so they can miss the same path.", "Outside the rates, energies are electronic ones, extrapolated to no smearing, with no zero-point, thermal or entropy terms and no spin–orbit coupling. They hold for this slab and coverage, and the slab's size wasn't varied for this case.", "The face is one ideal slab, without steps, defects or impurities other than any that its description names, and it carries one such molecule in each cell.", "These are calculated steps on ideal slabs, and no forecast of whether or where a film grows, even where the methods agree. A rule that we built on such steps called 22 of 50 published cases of selective deposition rightly (44%), where always saying “no selectivity” gets 25."], "doubts": ["The pattern of O is borrowed from W(110).", "Some of these results are doubtful; see the notes after them."], "binding": {"value": {"quantity": "adsorption energy, which is negative where it binds. With its sign turned it's the barrier to desorption, if none lies in the way of adsorption", "eV": {"r²SCAN+rVV10": -1.99, "optB88-vdW": -1.75, "rev-vdW-DF2": -1.48, "RPBE": 1.95}, "agreement": "The slab's 3 methods with dispersion agree on the sign, and span 0.51 eV, or 26% of r²SCAN+rVV10's value. RPBE, without dispersion, has the opposite sign to r²SCAN+rVV10."}, "relaxed_poses_above_the_lowest_in_r²SCAN+rVV10_eV": "0.00 (it reacted), 0.00 (it reacted), 0.90, 1.06, 1.11, 1.36, 1.36. These are the relaxations' own energies, before any search for a lower magnetic state.", "held_by": "2 bonds between its Hf and the face's O, 2 bonds between its N and the face's Mo and 2 bonds between its Hf and the face's Mo", "shortest_distances_Å": {"its Hf to the face's O": 2.19, "its N to the face's Mo": 2.33, "its Hf to the face's Mo": 3.33}, "its_most_stretched_bond": "Hf–N, by 12%", "states": {"the surface alone": {"bonded_neighbours_Å": {"Mo49": "O65 2.02, 10 Mo at 2.60 to 3.18", "O65": "Mo49 2.02, Mo54 2.04, Mo53 2.05"}, "bader_charges_e": {"Mo49": 0.37, "O65": -1.09}, "work_function_eV": 5.17, "d_band_centres_from_the_fermi_level_eV": {"Mo49": -0.53}, "dipole_e_Å": -0.25}, "the free molecule": {"bonded_neighbours_Å": {"Hf73": "N103 2.04, N85 2.04, N94 2.05, C77 2.51, C76 2.53, C78 2.54, C74 2.55, C75 2.56", "N94": "C93 1.44, C95 1.45, Hf73 2.05"}, "bader_charges_e": {"Hf73": 2.35, "N94": -1.26}, "homo_lumo_gap_eV": {"r²SCAN+rVV10": 3.76}}, "the bound molecule": {"bonded_neighbours_Å": {"Mo49": "O65 2.17, N94 2.33, 10 Mo at 2.55 to 3.29, Hf73 3.54", "O65": "Mo54 2.07, Mo53 2.08, Mo49 2.17, Hf73 2.19", "Hf73": "N103 2.08, N85 2.28, N94 2.30, O65 2.19, O68 2.67, C76 2.52, C75 2.52, C74 2.58, C77 2.58, C78 2.61, Mo53 3.33, Mo49 3.54", "N94": "C93 1.48, C95 1.48, Hf73 2.30, Mo49 2.33"}, "bader_charges_e": {"Mo49": 0.55, "O65": -1.22, "Hf73": 2.44, "N94": -1.2, "sum over the atoms from the gas": 0.27}, "work_function_eV": 3.7, "dipole_e_Å": 0.66}}, "vibrations": {"method": "r²SCAN+rVV10, harmonic, with imaginary wavenumbers written as negative", "moving_atoms": "C11H23HfN3O4", "zero_point_energy_less_the_reactants_eV": 0.19, "wavenumbers_per_cm": [3267, 3263, 3249, 3225, 3214, 3214, 3143, 3131, 3105, 3102, 3068, 3064, 3059, 3024, 3013, 2998, 2980, 2973, 2967, 2963, 2954, 2939, 2927, 1528, 1524, 1512, 1506, 1498, 1495, 1489, 1481, 1477, 1475, 1475, 1468, 1457, 1450, 1447, 1437, 1435, 1418, 1413, 1410, 1405, 1403, 1284, 1245, 1218, 1214, 1168, 1149, 1148, 1145, 1122, 1111, 1107, 1098, 1094, 1092, 1088, 1081, 1059, 1053, 1037, 1023, 1017, 965, 939, 916, 906, 904, 870, 867, 840, 826, 811, 625, 618, 582, 564, 553, 530, 505, 494, 467, 463, 445, 437, 431, 423, 418, 415, 404, 383, 380, 377, 370, 361, 343, 334, 327, 319, 298, 282, 266, 260, 257, 234, 233, 228, 225, 213, 198, 187, 181, 165, 142, 131, 119, 111, 93, 76, 70, 62, 50, 3]}, "positions_Å": "Mo49 3.49 5.08 12.88; Mo53 6.46 5.17 12.84; Mo54 5.45 7.68 12.68; O65 5.01 6.14 13.99; Hf73 5.24 5.19 15.95; C74 5.34 7.67 16.66; C75 4.02 7.23 16.79; C76 3.98 6.27 17.84; C77 5.29 6.14 18.35; C78 6.13 7.00 17.62; H79 5.68 8.40 15.93; H80 3.19 7.60 16.21; H81 3.11 5.76 18.21; H82 5.61 5.51 19.16; H83 7.17 7.14 17.82; C84 8.23 4.29 15.68; N85 7.36 5.34 15.12; C86 8.04 6.61 15.39; H87 9.28 4.42 15.36; H88 8.22 4.33 16.78; H89 7.91 3.30 15.37; H90 7.43 7.47 15.10; H91 8.28 6.73 16.45; H92 9.01 6.67 14.90; C93 2.93 3.19 15.53; N94 3.17 4.59 15.14; C95 1.98 5.32 15.63; H96 3.73 2.52 15.20; H97 2.87 3.10 16.62; H98 1.97 2.82 15.15; H99 1.93 5.30 16.73; H100 1.97 6.35 15.29; H101 1.07 4.84 15.28; C102 4.86 3.18 18.42; N103 5.39 3.46 17.09; C104 5.91 2.18 16.61; H105 5.67 2.97 19.14; H106 4.24 3.98 18.82; H107 4.23 2.27 18.39; H108 6.28 2.23 15.60; H109 5.13 1.41 16.63; H110 6.72 1.82 17.27"}, "reactions": [{"sort": "scission of its Hf–NMe₂ bond", "equation": "HfCp(NMe₂)₃ → Hf(C₅H₅)(NMe₂)₂* + NMe₂*", "reacting_bonds": {"where_the_path's_search_began": "with only the ligand brought to a Mo atom bonded to ten Mo and two O", "bonds_to_break": ["Hf73–N85"], "pairs_that_the_search_drew_together": ["N85–Mo53"]}, "outcome": "One saddle was found on the path. The product has a lower form, which a learned potential found and DFT relaxed, and the way to it wasn't calculated. The reaction energy is that form's.", "doubts": ["Some of these results are doubtful; see the notes after them."], "values": [{"quantity": "barrier, from the bound molecule to the highest saddle", "eV": {"optB88-vdW": 0.26, "rev-vdW-DF2": 0.24, "RPBE": 0.02}}, {"quantity": "energy of the highest saddle, from the reactants apart", "eV": {"optB88-vdW": -1.49, "rev-vdW-DF2": -1.24, "RPBE": 1.97}}, {"quantity": "reaction energy with all the products on the surface, from the reactants apart", "eV": {"r²SCAN+rVV10": -2.61, "optB88-vdW": -2.47, "rev-vdW-DF2": -2.22, "RPBE": 0.81}, "agreement": "The slab's 3 methods with dispersion agree on the sign, and span 0.39 eV, or 15% of r²SCAN+rVV10's value. RPBE, without dispersion, has the opposite sign to r²SCAN+rVV10."}], "notes": ["In the potential, 5 of the 27 paths that were found reached the product with no saddle."], "states": [{"state": "the path's start", "is": "a minimum", "energy_eV": -1.69, "lengths_Å": {"Hf73–N85": 2.38, "N85–Mo53": 2.48}, "bonded_neighbours_Å": {"Mo53": "O65 2.04, O68 2.15, N85 2.48, 10 Mo at 2.51 to 3.22, Hf73 3.15", "Hf73": "N103 2.03, N94 2.03, N85 2.38, O65 2.22, O68 2.24, C76 2.45, Mo53 3.15", "N85": "C86 1.48, C84 1.49, Hf73 2.38, Mo53 2.48, Mo57 2.51"}, "bader_charges_e": {"Mo53": 0.65, "Hf73": 2.49}, "work_function_eV": 3.73, "dipole_e_Å": 0.64, "other_bonds_since_the_reactants": "Mo49–C75, Mo53–Hf73, Mo57–N85, O65–Hf73 and O68–Hf73 formed, and Hf73–C74, Hf73–C75, Hf73–C77 and Hf73–C78 parted"}, {"state": "the saddle", "is": "a saddle", "lengths_Å": {"Hf73–N85": 2.78, "N85–Mo53": 2.34}, "imaginary_wavenumber_per_cm": 35, "bonded_neighbours_Å": {"Mo53": "O65 2.04, O68 2.16, N85 2.34, 10 Mo at 2.52 to 3.24, Hf73 3.19", "Hf73": "N94 2.03, N103 2.03, N85 2.78, O68 2.19, O65 2.21, C76 2.35, Mo53 3.19, Mo49 3.57", "N85": "C86 1.47, C84 1.49, Mo57 2.27, Mo53 2.34, Hf73 2.78"}, "bader_charges_e": {"Hf73": 2.47, "N85": -1.19}, "work_function_eV": 3.63, "other_bonds_since_the_reactants": "Mo49–Hf73, Mo49–C75, Mo57–N85, O65–Hf73 and O68–Hf73 formed, and Hf73–C74, Hf73–C77 and Hf73–C78 parted"}, {"state": "the path's end", "is": "a minimum", "energy_eV": -1.7, "lengths_Å": {"Hf73–N85": 3.21, "N85–Mo53": 2.26}, "bonded_neighbours_Å": {"Mo53": "O65 2.04, O68 2.16, N85 2.26, 10 Mo at 2.54 to 3.27, Hf73 3.28", "Hf73": "N94 2.03, N103 2.03, O68 2.18, O65 2.21, C76 2.31, C75 2.74, Mo53 3.28, Mo49 3.38, Mo52 3.60", "N85": "C86 1.47, C84 1.48, Mo57 2.16, Mo53 2.26"}, "bader_charges_e": {"Mo53": 0.74, "Hf73": 2.43, "N85": -1.17, "sum over the atoms from the gas": 0.34}, "work_function_eV": 3.61, "dipole_e_Å": 0.71, "other_bonds_since_the_reactants": "Mo49–Hf73, Mo49–C75, Mo52–Hf73, Mo53–Hf73, Mo57–N85, Mo61–C75, O65–Hf73 and O68–Hf73 formed, and Hf73–C74, Hf73–C77 and Hf73–C78 parted"}, {"state": "the settled product", "bonded_neighbours_Å": {"Mo53": "O68 2.08, O65 2.12, N85 2.21, 10 Mo at 2.58 to 3.26", "Hf73": "N103 2.04, N94 2.09, O66 2.20, O65 2.33, C77 2.53, C78 2.55, C76 2.57, C74 2.58, C75 2.60, Mo54 3.45, Mo50 3.55", "N85": "C86 1.46, C84 1.47, Mo57 2.12, Mo53 2.21"}, "bader_charges_e": {"Mo53": 0.85, "Hf73": 2.44, "N85": -1.15}, "work_function_eV": 3.86, "dipole_e_Å": 0.56}], "vibrations_at_its_top": {"method": "r²SCAN+rVV10, harmonic, with imaginary wavenumbers written as negative", "moving_atoms": "C11H23HfN3O2", "zero_point_energy_less_the_reactants_eV": -0.01, "wavenumbers_per_cm": [3214, 3202, 3188, 3123, 3088, 3085, 3071, 3062, 3055, 3035, 2999, 2991, 2986, 2983, 2980, 2969, 2968, 2945, 2940, 2939, 2932, 2914, 2875, 1507, 1502, 1497, 1487, 1486, 1485, 1480, 1478, 1473, 1469, 1458, 1455, 1451, 1451, 1447, 1446, 1431, 1427, 1424, 1408, 1362, 1298, 1271, 1269, 1233, 1202, 1155, 1150, 1148, 1142, 1141, 1131, 1116, 1108, 1096, 1093, 1090, 1086, 1073, 1069, 1049, 1021, 971, 967, 957, 928, 894, 879, 843, 836, 781, 733, 667, 622, 572, 563, 543, 528, 521, 497, 446, 403, 388, 371, 364, 354, 338, 328, 311, 300, 298, 277, 275, 269, 261, 250, 239, 217, 207, 198, 193, 183, 171, 168, 139, 129, 123, 108, 104, 100, 88, 78, 73, 60, 51, 33, -36]}, "notes_on_the_results": {"doubts": ["In the saddle the molecule comes within 2.8 Å of its periodic image, so the values are those of a crowded layer."]}}, {"sort": "scission of one of its C–H bonds on the face's metal atoms", "equation": "HfCp(NMe₂)₃ → C₁₁H₂₂HfN₃* + H*, by C–H scission, on the face's metal atoms", "reacting_bonds": {"where_the_path's_search_began": "at a C bonded to three H and one N, with the molecule's H brought to a Mo atom bonded to ten Mo and one O, and its C to a Mo atom bonded to ten Mo and one O", "bonds_to_break": ["C95–H100"], "pairs_that_the_search_drew_together": ["H100–Mo51", "C95–Mo52"]}, "outcome": "One saddle was found on the path.", "doubts": ["Some of these results are doubtful; see the notes after them."], "values": [{"quantity": "barrier, from the bound molecule to the highest saddle", "eV": {"optB88-vdW": 0.73, "rev-vdW-DF2": 0.67, "RPBE": 0.49}}, {"quantity": "energy of the highest saddle, from the reactants apart", "eV": {"optB88-vdW": -1.03, "rev-vdW-DF2": -0.81, "RPBE": 2.44}}, {"quantity": "reaction energy with all the products on the surface, from the reactants apart", "eV": {"r²SCAN+rVV10": -2.85, "optB88-vdW": -2.4, "rev-vdW-DF2": -2.26, "RPBE": 1.51}, "agreement": "The slab's 3 methods with dispersion agree on the sign, and span 0.59 eV, or 21% of r²SCAN+rVV10's value. RPBE, without dispersion, has the opposite sign to r²SCAN+rVV10."}], "states": [{"state": "the saddle", "is": "a saddle", "lengths_Å": {"C95–H100": 1.53, "H100–Mo51": 2.04, "C95–Mo52": 2.34}, "imaginary_wavenumber_per_cm": 621, "bonded_neighbours_Å": {"Mo51": "H100 2.04, O67 2.06, 10 Mo at 2.63 to 3.16", "Mo52": "H100 1.86, O68 2.30, C95 2.34, N94 2.35, 10 Mo at 2.57 to 3.44", "C95": "H101 1.08, H99 1.09, N94 1.38, Mo52 2.34", "H100": "Mo52 1.86, Mo51 2.04, Mo63 2.17"}, "bader_charges_e": {"Mo51": 0.43, "Mo52": 0.59, "C95": 0.3, "H100": -0.25, "sum over the atoms from the gas": 0.21}, "work_function_eV": 4.01, "dipole_e_Å": 0.47, "other_bonds_since_the_reactants": "Mo52–N94, Mo53–Hf73, Mo63–H100, O65–Hf73 and O68–Hf73 formed, and Hf73–N94 parted"}, {"state": "the path's end", "is": "a minimum", "energy_eV": -2.85, "lengths_Å": {"C95–H100": 2.95, "H100–Mo51": 1.84, "C95–Mo52": 2.32}, "bonded_neighbours_Å": {"Mo51": "H100 1.84, O67 2.06, 10 Mo at 2.60 to 3.22", "Mo52": "O68 2.13, C95 2.32, 10 Mo at 2.59 to 3.29", "C95": "H99 1.10, H101 1.10, N94 1.45, Mo52 2.32, Mo64 2.35", "H100": "Mo51 1.84, Mo63 1.92"}, "bader_charges_e": {"Mo51": 0.53, "Mo52": 0.52, "C95": -0.08, "H100": -0.41, "sum over the atoms from the gas": -0.39}, "work_function_eV": 3.86, "dipole_e_Å": 0.56, "other_bonds_since_the_reactants": "Mo49–Hf73, Mo49–N94, Mo53–Hf73, Mo53–N103, Mo57–N103, Mo63–H100, Mo64–C95, O65–Hf73 and 1 more formed"}], "notes_on_the_results": {"doubts": ["By the path's start, Mo52–N94, Mo53–Hf73, O65–Hf73 and O68–Hf73 formed, and Hf73–N94 parted too. The energies include that.", "By the path's end, Mo49–Hf73, Mo53–N103 and Mo57–N103 formed, and Hf73–N103 parted too. The energies include that.", "Another proposed path, which might be lower, came to nothing in DFT. It reacted in another way first."]}}, {"sort": "scission of its Hf–C₅H₅ bond", "equation": "HfCp(NMe₂)₃ → Hf(NMe₂)₃* + C₅H₅*", "reacting_bonds": {"where_the_path's_search_began": "with the molecule's Hf brought to an O atom bonded to three Mo, and its C to a Mo atom bonded to ten Mo and two O", "bonds_to_break": ["Hf73–C74", "Hf73–C75", "Hf73–C76", "Hf73–C77", "Hf73–C78"], "pairs_that_the_search_drew_together": ["Hf73–O65", "C75–Mo54"]}, "outcome": "Two saddles were found on the path. The product has a lower form, which a learned potential found and DFT relaxed, and the way to it wasn't calculated. The reaction energy is that form's.", "doubts": ["Some of these results are doubtful; see the notes after them."], "values": [{"quantity": "barrier, from the bound molecule to the highest saddle", "eV": {"r²SCAN+rVV10": 1.35, "optB88-vdW": 1.18, "rev-vdW-DF2": 1.22, "RPBE": 0.76}, "agreement": "The slab's 3 methods with dispersion span 0.17 eV, or 13% of r²SCAN+rVV10's value."}, {"quantity": "energy of the highest saddle, from the reactants apart", "eV": {"r²SCAN+rVV10": -0.64, "optB88-vdW": -0.57, "rev-vdW-DF2": -0.26, "RPBE": 2.71}, "agreement": "The slab's 3 methods with dispersion agree on the sign, and span 0.38 eV, or 59% of r²SCAN+rVV10's value. RPBE, without dispersion, has the opposite sign to r²SCAN+rVV10."}, {"quantity": "reaction energy with all the products on the surface, from the reactants apart", "eV": {"r²SCAN+rVV10": -2.37, "optB88-vdW": -2.21, "rev-vdW-DF2": -1.93, "RPBE": 1.35}, "agreement": "The slab's 3 methods with dispersion agree on the sign, and span 0.44 eV, or 19% of r²SCAN+rVV10's value. RPBE, without dispersion, has the opposite sign to r²SCAN+rVV10."}], "notes": ["Where two minima follow each other on the path, the saddle between them wasn't located. They can differ in conformation or in bonding."], "states": [{"state": "saddle 2", "is": "a saddle", "energy_eV": -0.64, "lengths_Å": {"Hf73–C74": 4.25, "Hf73–C75": 3.39, "Hf73–C76": 2.41, "Hf73–C77": 3.11, "C75–Mo54": 3.02}, "imaginary_wavenumber_per_cm": 90, "bonded_neighbours_Å": {"Mo54": "O66 2.06, O65 2.11, 10 Mo at 2.58 to 3.24", "O65": "Mo53 2.07, Mo54 2.11, Mo49 2.16, Hf73 2.20", "Hf73": "N85 2.05, N103 2.06, N94 2.30, O65 2.20, O68 2.32, C76 2.41, Mo53 3.19", "C74": "H79 1.08, C75 1.40, C78 1.41", "C75": "H80 1.08, C74 1.40, C76 1.45", "C76": "H81 1.10, C77 1.44, C75 1.45, Hf73 2.41", "C77": "H82 1.08, C78 1.39, C76 1.44", "C78": "H83 1.08, C77 1.39, C74 1.41"}, "bader_charges_e": {"Mo54": 0.62, "O65": -1.23, "Hf73": 2.46, "C74": -0.05, "C75": -0.16, "C76": -0.32, "C77": -0.05, "C78": -0.04, "sum over the atoms from the gas": 0.34}, "work_function_eV": 4.11, "dipole_e_Å": 0.41, "other_bonds_since_the_reactants": "Mo52–N94, Mo53–Hf73 and O68–Hf73 formed"}, {"state": "the settled product", "bonded_neighbours_Å": {"Mo54": "O66 2.04, O65 2.17, 10 Mo at 2.65 to 3.17", "O65": "Hf73 2.07, Mo53 2.12, Mo49 2.15, Mo54 2.17", "Hf73": "N85 2.04, N103 2.05, N94 2.19, O65 2.07, O68 2.17, Mo53 3.27, Mo52 3.29, Mo49 3.33", "C74": "H79 1.09, C78 1.40, C75 1.44", "C75": "H80 1.08, C74 1.44, C76 1.45, Mo59 2.42", "C76": "H81 1.08, C77 1.41, C75 1.45, Mo59 2.62", "C77": "H82 1.08, C78 1.40, C76 1.41", "C78": "H83 1.08, C77 1.40, C74 1.40"}, "bader_charges_e": {"Mo54": 0.59, "O65": -1.26, "Hf73": 2.47, "C74": -0.16, "C75": -0.24, "C76": -0.18, "C77": -0.02, "C78": -0.01}, "work_function_eV": 3.86, "dipole_e_Å": 0.56}], "notes_on_the_results": {"doubts": ["Intermediate 2 lies 0.72 eV above intermediate 1. No path up to it was converged, so a higher saddle may lie there.", "In saddle 2 the molecule comes within 3.0 Å of its periodic image, so the values are those of a crowded layer.", "At saddle 2 none of the step's own bonds is clearly forming or breaking: each is either well beyond a bond's length or little changed by the unstable mode, in which H96 moves most. So it's either a very loose saddle or that of another motion on the way, such as a group's turning. Values that rest on it are this path's, and a better path may lie lower."]}}], "other_sorts_that_were_searched": [{"sort": "scission of one of its C–H bonds at the face's O", "equation": "HfCp(NMe₂)₃ → C₁₁H₂₂HfN₃* + H*, by C–H scission, with the H going to the face's O", "outcome": "The potential ranked it behind those above, so DFT didn't follow it."}, {"sort": "a reaction in which its Hf–N bond parts", "equation": "HfCp(NMe₂)₃ → HfC₉H₁₇N₂* + C₂H₆N*", "outcome": "It fell only from a start that lay far above the reactants."}], "rates": {"about": "Rates are by transition-state theory, from each named method's energies on r²SCAN+rVV10's structures, with a value for each temperature. The spread is the range of the methods' logarithms. rev-vdW-DF2 and optB88-vdW are close kin, so their agreement shows little. Gases are ideal, with their translation, rigid rotation, symmetry number and spin. Calculated vibrations are r²SCAN+rVV10's harmonic ones, of the whole molecule and of the surface's light atoms that it engages. A small imaginary one counts as real, and any under 50 cm⁻¹ is raised to that. Estimated vibrations come from a rule of ours, which turns a gas's rigid motions into soft vibrations and is fitted to calculated ones, so their prefactors are only typical ones. On 919 calculated states, most of them outside that fit, it misses the free energy's thermal part by 12% on average (about 13-fold in a rate at 280 °C), and by far more with bulky ligands, so it's shifted to match a like calculated state where there is one. Every site is taken to cover 0.2 nm², to match the calculated one, to ignore its neighbours and to trap each molecule that strikes it while it's empty. Desorption follows from that by detailed balance. “At once” marks a constant over kT/h, about 10¹³ s⁻¹, where this theory fails and no spread is given. A reaction's rate is how fast an unreacted site is converted for good, if that were its only reaction. A product can fall back until its by-product leaves, or until a further step uses it up, which is assumed to take a second. Only the time that a site spends unreacted is counted, so a rate can exceed that step's. An H atom that splits off an arriving molecule on a metal is assumed not to return. The rate includes the wait for a molecule, so it can't exceed the collisions, and methods that all reach that limit may still differ on the barrier. Tunnelling, other conformers and a weakly bound molecule's free gliding are left out, so the spread isn't the whole error. These are single steps on an ideal face, and not rates of growth.", "celsius": [150, 250, 350, 450], "gas_pressure_Pa": 10, "log10_collisions_with_a_site_per_second": [4.1, 4.1, 4.0, 4.0], "the_whole_molecule": {"vibrations": "calculated", "entropy_of_adsorption_J_per_mol_K_at_250_C_and_1_bar": -290, "desorption": {"log10_prefactor_per_second_at_250_C": 23.0, "arrhenius_activation_energy_eV_at_250_C": {"r²SCAN+rVV10": 1.81, "rev-vdW-DF2": 1.29, "optB88-vdW": 1.57}, "log10_rate_constant_per_second": {"r²SCAN+rVV10": [1.5, 5.6, 8.4, 10.4], "rev-vdW-DF2": [7.6, 10.5, 12.5, "at once"], "optB88-vdW": [4.3, 7.9, 10.3, 12.0], "spread": [6.1, 4.9, 4.1, null]}}, "log10_share_of_sites_taken_if_it_did_not_react": {"r²SCAN+rVV10": [0.0, -1.5, -4.3, -6.4], "rev-vdW-DF2": [-3.5, -6.5, -8.5, -9.9], "optB88-vdW": [-0.4, -3.8, -6.3, -8.0], "spread": [3.5, 5.0, 4.2, 3.5]}}, "reactions": [{"equation": "HfCp(NMe₂)₃ → Hf(C₅H₅)(NMe₂)₂* + NMe₂*", "note": "By r²SCAN+rVV10 at 450 °C its product mostly falls back, so its rate rests on the assumed further step, and would be higher if that is quicker.", "vibrations": "calculated", "over_its_transition_state_from_the_bound_molecule": {"log10_prefactor_per_second_at_250_C": 14.7, "arrhenius_activation_energy_eV_at_250_C": {"r²SCAN+rVV10": 0.21}, "log10_rate_constant_per_second": {"r²SCAN+rVV10": ["at once"], "rev-vdW-DF2": ["at once", "at once", "at once", "at once"], "optB88-vdW": ["at once", "at once", "at once", "at once"]}}, "log10_reverse_rate_constant_per_second": {"rev-vdW-DF2": [0.8, 3.0, 4.5, 5.6], "optB88-vdW": [0.8, 3.0, 4.5, 5.6]}, "log10_rate_per_site_per_second_if_it_were_the_only_reaction": {"r²SCAN+rVV10": [1.2], "rev-vdW-DF2": [0.8, -1.6], "optB88-vdW": [2.8, 0.2]}}, {"equation": "HfCp(NMe₂)₃ → C₁₁H₂₂HfN₃* + H*, by C–H scission, on the face's metal atoms", "note": "By r²SCAN+rVV10 at 450 °C its H could return within a second, so its rate holds only if that H is carried off.", "vibrations": "calculated and estimated", "over_its_transition_state_from_the_bound_molecule": {"log10_prefactor_per_second_at_250_C": 14.7, "arrhenius_activation_energy_eV_at_250_C": {"r²SCAN+rVV10": 0.6, "rev-vdW-DF2": 0.49, "optB88-vdW": 0.55}, "log10_rate_constant_per_second": {"rev-vdW-DF2": [8.9, 10.0, 10.7, 11.3], "optB88-vdW": [8.2, 9.4, 10.3, 10.9]}}, "log10_reverse_rate_constant_per_second": {"rev-vdW-DF2": [-1.5, 2.3], "optB88-vdW": [2.9]}, "log10_chance_that_a_colliding_molecule_reacts_before_it_leaves": {"r²SCAN+rVV10": [0.0, 0.0, 0.0, -0.2], "rev-vdW-DF2": [0.0], "optB88-vdW": [0.0, 0.0, -0.3]}, "log10_rate_per_site_per_second_if_it_were_the_only_reaction": {"rev-vdW-DF2": [3.4], "optB88-vdW": [2.9]}}, {"equation": "HfCp(NMe₂)₃ → Hf(NMe₂)₃* + C₅H₅*", "note": "By r²SCAN+rVV10 at 450 °C its product mostly falls back, so its rate rests on the assumed further step, and would be higher if that is quicker.", "vibrations": "calculated and estimated", "over_its_transition_state_from_the_bound_molecule": {"log10_prefactor_per_second_at_250_C": 14.7, "log10_rate_constant_per_second": {"r²SCAN+rVV10": [0.2, 2.9, 4.8, 6.2], "rev-vdW-DF2": [4.2, 5.9, 7.1], "optB88-vdW": [4.6, 6.2, 7.4]}}, "log10_rate_per_site_per_second_if_it_were_the_only_reaction": {"r²SCAN+rVV10": [0.2, 0.5], "rev-vdW-DF2": [-1.7], "optB88-vdW": [0.8, -0.1, -1.7]}}]}, "notes_on_the_results": {"doubts": ["The bound molecule comes within 2.7 Å of its periodic image, so its energy includes that contact."]}, "run_times": ["placing of the adsorbate's starts, by geometry alone: 9 s on 4 vCPUs (AMD EPYC).", "relaxations with a learned potential, and not DFT, 2 runs (110 atoms): 2 to 38 s each on one shared H100.", "anneals by molecular dynamics, and relaxations with a learned potential, and not DFT, 5 runs (110 atoms): 27 to 61 s each on one shared H100.", "search for poses with the learned potential PET-MAD-S 1.6.0 and D3 (110 atoms): 1,523 s on 16 vCPUs (AMD EPYC).", "r²SCAN+rVV10 relaxation, with the learned potential PET-MAD choosing the steps, 19 runs (72 to 110 atoms): 140 to 3,276 s each on 16 vCPUs (AMD EPYC, Intel Xeon).", "r²SCAN+rVV10 single point, with a search for lower electronic states, 33 runs (72 to 110 atoms): 775 to 3,170 s each on 16 vCPUs (AMD EPYC, Intel Xeon).", "r²SCAN+rVV10 relaxation of a molecule in the DFT code, with the learned potential PET-MAD choosing the steps (38 atoms): 79 s on 16 vCPUs (AMD EPYC).", "r²SCAN+rVV10 single point of a molecule in the DFT code, with a search for lower electronic states (38 atoms): 49 s on 16 vCPUs (AMD EPYC).", "search for the step's paths with the learned potential PET-MAD and D3(BJ), 4 runs (110 atoms): 2,769 to 4,884 s each on 16 vCPUs (AMD EPYC, Intel Xeon).", "r²SCAN+rVV10 search for saddles and their ends in the DFT code, with the learned potential PET-MAD choosing the steps, 5 runs (110 atoms): 945 to 5,409 s each on 32 vCPUs (AMD EPYC, Intel Xeon).", "r²SCAN+rVV10 search for saddles and their ends in the DFT code, with the learned potential PET-MAD choosing the steps, 5 runs (110 atoms): 4,905 to 20,688 s each on 16 vCPUs (AMD EPYC, Intel Xeon).", "rev-vdW-DF2 single point, with a search for lower electronic states, 3 runs (72 to 110 atoms): 478 to 636 s each on 16 vCPUs (AMD EPYC, Intel Xeon).", "optB88-vdW single point, with a search for lower electronic states, 3 runs (72 to 110 atoms): 496 to 2,213 s each on 16 vCPUs (Intel Xeon).", "RPBE single point, with a search for lower electronic states, 3 runs (72 to 110 atoms): 412 to 1,308 s each on 16 vCPUs (AMD EPYC, Intel Xeon).", "rev-vdW-DF2 single point of a molecule in the DFT code, with a search for lower electronic states (38 atoms): 27 s on 16 vCPUs (AMD EPYC).", "optB88-vdW single point of a molecule in the DFT code, with a search for lower electronic states (38 atoms): 33 s on 16 vCPUs (AMD EPYC).", "RPBE single point of a molecule in the DFT code, with a search for lower electronic states (38 atoms): 28 s on 16 vCPUs (AMD EPYC).", "rev-vdW-DF2 single points on 3 structures in the DFT code, with a search for lower electronic states, 3 runs (110 atoms): 1,147 to 4,417 s each on 16 vCPUs (AMD EPYC, Intel Xeon).", "optB88-vdW single points on 3 structures in the DFT code, with a search for lower electronic states, 3 runs (110 atoms): 1,121 to 3,045 s each on 16 vCPUs (AMD EPYC).", "RPBE single points on 3 structures in the DFT code, with a search for lower electronic states, 3 runs (110 atoms): 1,438 to 4,704 s each on 16 vCPUs (AMD EPYC, Intel Xeon).", "rev-vdW-DF2 single points on 4 structures in the DFT code, with a search for lower electronic states (110 atoms): 6,224 s on 16 vCPUs (Intel Xeon).", "optB88-vdW single points on 4 structures in the DFT code, with a search for lower electronic states (110 atoms): 6,107 s on 16 vCPUs (Intel Xeon).", "RPBE single points on 4 structures in the DFT code, with a search for lower electronic states (110 atoms): 6,515 s on 16 vCPUs (Intel Xeon).", "r²SCAN+rVV10 force constants by finite differences in the DFT code, 13 runs (38 to 110 atoms): 1,163 to 22,231 s each on 16 vCPUs (AMD EPYC, Intel Xeon)."]}